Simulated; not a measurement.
{"title": "Selective deposition: Hf(NMe₂)₄ [tetrakis(dimethylamido)hafnium] on a layer of the inhibitor BuSH [butanethiol] on dried amorphous SiO₂, with strained, exposed Si and 1.4 free OH per nm²", "layer": {"each_molecule_binds_by": "BuSH → C₄H₉S* + H*", "molecules_in_the_full_cell": 1, "molecules_per_nm2": 0.7, "note": "The layer is taken as given here, whether or not it would form and last at a process's temperature."}, "notation": "A star marks what is bound to the surface, and an inhibitor's group is written as its formula in square brackets.", "series": [{"series": "Selective deposition: Hf(NMe₂)₄ [tetrakis(dimethylamido)hafnium] on a layer of BuSH [butanethiol] on each surface", "what_changes": "the surface"}, {"series": "Selective deposition: each precursor on a layer of BuSH [butanethiol] on dried amorphous SiO₂, with strained, exposed Si and 1.4 free OH per nm²", "what_changes": "the precursor"}, {"series": "Selective deposition: Hf(NMe₂)₄ [tetrakis(dimethylamido)hafnium] on a layer of each inhibitor on dried amorphous SiO₂, with strained, exposed Si and 1.4 free OH per nm²", "what_changes": "the inhibitor"}], "method": {"slab": "The slab was cut from a glass that the learned potential PET-MAD-S 1.6 quenched from the melt, and that r²SCAN+rVV10 relaxed to zero stress. Its lower part is held, and the cut bonds there are capped with H or OH. That potential chose which silanols to condense, and annealed the top, and r²SCAN+rVV10 then chose among several forms. Learned potentials proposed the layer's packing. For this record DFT relaxed all but the 34 held atoms of the slab's 110 (Si₂₉C₄H₁₈SO₅₈), in a periodic cell of 12.05 by 12.04 Å at 91° (1.45 nm²) that is 30 Å high.", "dft": "Plane-wave PAW DFT, with a cutoff of 540 eV (around which the plane waves fade out), the Γ point alone, Gaussian smearing of 0.01 eV and a dipole correction. Each gas is one molecule in a box, at the same cutoff. Structures were converged on r²SCAN+rVV10's own forces, to 0.05 eV/Å, or at worst 0.1, unless a doubt says otherwise, by our optimiser, in which a learned potential only chooses the next point. Each energy is then a single point with a search for lower electronic states, magnetic ones included. The values in HSE06-D3(BJ), optB88-vdW, rev-vdW-DF2 and ωB97M-V are such single points on r²SCAN+rVV10's structures, and not those methods' own minima or saddles.", "search": "The structures were proposed by the potential PET-MAD (PET-MAD-S 1.6, learned from r²SCAN without spin), with D3(BJ) added. For binding, the whole precursor was dropped on the layer from up to 32 starts, and the lowest were briefly annealed with the layer. A reaction's own start counts as bound too, unless the potential's way in to it has a hump that would hinder it. A lower start behind such a hump is noted, or listed as a reaction if it binds by over 1.8 eV. Each search's energies count from the lowest, in DFT, of a few forms of the layer alone, among them any lower one that it had itself made. These reactions were searched, unless a note says otherwise: up to three sorts with the face itself, at the roomiest places that the layer leaves, and the likeliest of a few sorts of attack on the inhibitor. For each, the precursor was lowered into the layer from up to 32 starts, held with its bonds half made, and annealed. The lowest structures were climbed to saddles, or scanned along those bonds. Where the top was low, the precursor was also drawn back out by stages, to look for a higher point on its way in. DFT then converged the best path's top and its products, but didn't follow the path between them. A saddle has a negative curvature in DFT along the reacting bonds, and may have soft unstable motions besides. Where none was reached, the top is a structure that springs held, without the springs' energy, which can lie above or below the true saddle. Where the way in has a top too, the values are for the one whose free energy at 500 K is estimated to be higher, and each rate takes whichever is higher by its own method and temperature. A second learned potential also annealed some of the best structures, and its structure is used where DFT found that clearly lower. Where that had lowered a saddle much, its products were also relaxed from there, and are given if they're clearly lower. A lower pose or path, or another reaction altogether, may exist.", "warnings": "The optimiser's points go through the program's interface for dynamics, which can warn of a trajectory's energy whenever the search jumps to an unrelated structure. A real change of electronic state at a given structure shows against its single point, and is then listed as a doubt.", "states": "All of these are r²SCAN+rVV10's, unless a key names another method. An atom's number is its place in the cell, and a bonded neighbour is any atom within about 1.3 times the sum of the covalent radii, which at a saddle can be a mere contact. Energies count from the surface before the step, with any arriving gas far away. A slab's gap and edges are those of the whole thin slab at its k-points, surface states and underside included, so they aren't the material's own. The dipole is the whole cell's, and is positive where its positive end is on top. The room above a site is the mean distance to the inhibitors' nearest heavy atom from points 1.5, 3 and 4.5 Å above it, each counted up to 6 Å. Positions are those of the precursor and the atoms that hold it, with the vacuum along +z.", "rates": "Rates are by transition-state theory, from each named method's energies on r²SCAN+rVV10's structures, with a value for each temperature. The spread is the range of the methods' logarithms. rev-vdW-DF2 and optB88-vdW are close kin, so their agreement shows little. Gases are ideal, with their translation, rigid rotation, symmetry number and spin. Calculated vibrations are r²SCAN+rVV10's harmonic ones, of the whole molecule and of the surface's light atoms that it engages. A small imaginary one counts as real, and any under 50 cm⁻¹ is raised to that. Estimated vibrations come from a rule of ours, which turns a gas's rigid motions into soft vibrations and is fitted to calculated ones, so their prefactors are only typical ones. On 919 calculated states, most of them outside that fit, it misses the free energy's thermal part by 12% on average (about 13-fold in a rate at 280 °C), and by far more with bulky ligands, so it's shifted to match a like calculated state where there is one. For a bulky precursor that is bonded or reacting on an insulator's layer, that shift instead comes from fits of ours to how tightly its structure is held, made on about 4,000 calculated states. With each face left out in turn, they miss those states' thermal part by 5% on average (about threefold in a rate at 250 °C). They're less sure in the most crowded states, and at a top that is no saddle. Every site is taken to cover 0.2 nm², to match the calculated one, to ignore its neighbours and to trap each molecule that strikes it while it's empty. Desorption follows from that by detailed balance. “At once” marks a constant over kT/h, about 10¹³ s⁻¹, where this theory fails and no spread is given. A reaction's rate is how fast an unreacted site is converted for good, if that were its only reaction. A product can fall back until its by-product leaves, or until a further step uses it up, which is assumed to take a second. Only the time that a site spends unreacted is counted, so a rate can exceed that step's. The rate includes the wait for a molecule, so it can't exceed the collisions, and methods that all reach that limit may still differ on the barrier. Tunnelling, other conformers and a weakly bound molecule's free gliding are left out, so the spread isn't the whole error. These are single steps on an ideal face, and not rates of growth."}, "known_errors": ["This method's transition states missed our check against measurements: r²SCAN+rVV10 put 18 of 19, mostly of small molecules on silicon and metals, lower against the gas than experiments do, and was off by 0.38 eV on average (76% of their mean size, or 3.7 decades in a rate at 250 °C), and rev-vdW-DF2 by 0.30 eV (59%). A second check judged r²SCAN+rVV10's mean errors by pass marks that we fixed beforehand. Its measurements are mostly of small molecules, and its desorptions mostly of weakly bound ones, near 200 K. The 55 free-energy barriers to desorption from metals were 22% off, mostly too high, which passes, but is no better than guessing one value for all (rev-vdW-DF2 was 30% off, mostly too low, and misses). Without Au and Ag r²SCAN+rVV10's error is 32%, which would miss. The 31 on bare oxides and graphite were 18% off, which passes (rev-vdW-DF2 was 29% off, and misses). The 20 prefactors of desorption were 1.5 decades off, mostly too high, which only just passes, but is no better than guessing one value for all. The 16 free-energy barriers to a first reaction on metals were 26% off, mostly too low, which misses (rev-vdW-DF2 was 26% off, mostly too low, and misses). The 14 free-energy barriers to a layer's decomposition on metals were 51% off, mostly too high, which misses, and is no better than guessing one value for all (rev-vdW-DF2 was 50% off, and misses). The worst was four times too high, in a perfect layer that left its fragments no free site, and 3 more layers gave no value. The 10 chances that a precursor reacts at a collision were 4.2 decades off, too high in 8, which misses, and is no better than guessing one value for all (rev-vdW-DF2 was 4.0 decades off, too high in 8, and misses). About half of those references are our estimates from the dose that saturates a face, whereas the calculation is for its best site. The 12 chances that H₂ or CH₄ reacts at a collision with a metal were 1.6 decades off, too high in 12, which passes (rev-vdW-DF2 was 1.0 decades off, too high in 10, and passes). The 43 full layers' densities were 27% off, which misses. On metals the outcome was right for 42 of 43 molecules that react on heating, and 18 of 27 that leave whole, which misses. Another 5 of its slowest cases hadn't ended. No rate was checked for a precursor of Mo, Ru or Hf, on a native oxide, or for any precursor on a layer.", "The layer is one packing in a small periodic cell, on an ideal slab, and a missing molecule repeats in every cell. A real layer has a range of gaps, and boundaries and dirt, and can spread aside to make room. A co-reactant can also change it, as by hydrolysing a silane's remaining ligands. So these numbers don't say whether a real film grows. No barrier in a layer has been checked against a measurement.", "Forty cases on layers were searched again, from another seed and with twice the effort. In r²SCAN+rVV10, 76 bound states moved by 0.06 eV on average (5% of the binding), and three were lower by 0.2 to 0.9 eV. 126 reactions' tops moved by 0.15 eV (13% of their mean distance from the gas's level): 12 were lower by 0.2 to 1.3 eV, and 14 higher by 0.2 to 1.0. So the fastest rate at 250 °C moved over a hundredfold on 17 of 75 faces. Both searches share their potentials and their rules for sites, and can miss the same path.", "Outside the rates, energies are electronic ones, extrapolated to no smearing, with no zero-point, thermal or entropy terms and no spin–orbit coupling. They hold for this slab and coverage, and the slab's size wasn't varied for this case.", "These are calculated steps on ideal slabs, and no forecast of whether or where a film grows, even where the methods agree. A rule that we built on such steps called 22 of 50 published cases of selective deposition rightly (44%), where always saying “no selectivity” gets 25.", "The dried SiO₂ slab isn't in its lowest form. The values here count from the slab as it was prepared, unless they say otherwise."], "doubts": ["This is one patch of 1.5 nm² of one glass, whose sites differ from each other and from other patches'. It has strained small rings, and hollows about 5 Å deep. Its two silanols are a vicinal pair, with no hydrogen bond. One top Si is strongly flattened, and may be unusually reactive."], "on_the_full_layer": {"the_layer_alone": {"room_above_the_roomiest_site_Å": 5.9, "gap_eV": {"r²SCAN+rVV10": 4.8, "HSE06-D3(BJ)": 5.6}, "band_edges_from_the_vacuum_eV": {"r²SCAN+rVV10": {"highest_filled": -6.79, "lowest_empty": -2.0}, "HSE06-D3(BJ)": {"highest_filled": -7.36, "lowest_empty": -1.76}}, "dipole_e_Å": -0.44}, "binding": {"value": {"quantity": "adsorption energy of the whole precursor, which is negative where it binds", "eV": {"HSE06-D3(BJ)": -2.16, "optB88-vdW": -2.19, "rev-vdW-DF2": -1.82, "ωB97M-V": -2.26}}, "held_by": "bonding of its N to the face's Si and bonding of its Hf to the face's O", "shortest_distances_Å": {"its Hf to the face's O": 2.22, "its N to the face's Si": 1.84}, "height_of_its_Hf_above_the_undisturbed_layer's_highest_heavy_atom_Å": 1.2, "bader_charge_of_the_bound_molecule_e": 0.04}, "reactions": [{"sort": "a reaction in which the face's Si–O bond parts", "equation": "Hf(NMe₂)₄ → its products* (Si–O parted)", "outcome": "DFT converged a saddle. On the way in between the inhibitors, the potential found no hump that lay above both its own top of the reaction and a level 1.1 eV under the gas.", "doubts": ["Some of these results are doubtful; see the notes after them."], "values": [{"quantity": "energy of the saddle, from the layer and the gas apart", "eV": {"r²SCAN+rVV10": -1.22, "HSE06-D3(BJ)": -1.11, "optB88-vdW": -1.2, "rev-vdW-DF2": -0.84, "ωB97M-V": -1.39}, "agreement": "The slab's 5 methods with dispersion agree on the sign, and span 0.55 eV, or 45% of r²SCAN+rVV10's value."}, {"quantity": "barrier, from the bound precursor to the saddle", "eV": {"r²SCAN+rVV10": 0.93, "HSE06-D3(BJ)": 1.05, "optB88-vdW": 0.98, "rev-vdW-DF2": 0.98, "ωB97M-V": 0.87}, "agreement": "The slab's 5 methods with dispersion span 0.18 eV, or 19% of r²SCAN+rVV10's value."}, {"quantity": "reaction energy with all the products on the surface, from the layer and the gas apart", "eV": {"r²SCAN+rVV10": -2.04, "HSE06-D3(BJ)": -1.98, "optB88-vdW": -1.98, "rev-vdW-DF2": -1.6, "ωB97M-V": -2.28}, "agreement": "The slab's 5 methods with dispersion agree on the sign, and span 0.68 eV, or 33% of r²SCAN+rVV10's value."}], "states": [{"state": "the reaction's top", "energy_eV": -1.22, "lengths_Å": {"N113–Si74": 1.89, "N140–Si72": 2.42, "Si74–O93": 1.92, "Hf111–O93": 2.4, "Si72–O91": 1.68}, "height_of_its_Hf_above_the_undisturbed_layer's_highest_heavy_atom_Å": 0.8, "bonded_neighbours_Å": {"Si72": "O70 1.64, O93 1.65, O60 1.67, O91 1.68", "Si74": "O78 1.65, O63 1.68, O77 1.70, O93 1.92, N113 1.89", "O93": "Si72 1.65, Si74 1.92, Hf111 2.40", "Hf111": "N122 2.04, N131 2.06, N140 2.10, N113 2.29, O93 2.40, O91 2.40, C132 2.84", "N113": "C112 1.48, C114 1.50, Si74 1.89, Hf111 2.29", "N140": "C139 1.46, C141 1.46, Hf111 2.10"}, "bader_charges_e": {"Si72": 3.32, "Si74": 3.31, "O93": -1.62, "Hf111": 2.48, "N113": -1.44, "N140": -1.27}, "gap_eV": {"r²SCAN+rVV10": 3.39, "HSE06-D3(BJ)": 4.28}, "dipole_e_Å": 0.15}, {"state": "the products on the surface", "energy_eV": -2.04, "lengths_Å": {"N113–Si74": 1.8, "N140–Si72": 1.85, "Si74–O93": 3.25, "Hf111–O93": 2.11, "Si72–O91": 1.88}, "height_of_its_Hf_above_the_undisturbed_layer's_highest_heavy_atom_Å": 0.6, "bonded_neighbours_Å": {"Si72": "O93 1.65, O60 1.68, O70 1.71, O91 1.88, N140 1.85, Hf111 2.73", "Si74": "O77 1.61, O78 1.61, O63 1.65, N113 1.80", "O93": "Si72 1.65, Hf111 2.11", "Hf111": "N131 2.06, N122 2.06, N140 2.33, N113 2.36, O93 2.11, O91 2.22, Si72 2.73", "N113": "C112 1.49, C114 1.50, Si74 1.80, Hf111 2.36", "N140": "C139 1.47, C141 1.48, Si72 1.85, Hf111 2.33"}, "bader_charges_e": {"Si72": 3.29, "O93": -1.53, "Hf111": 2.52, "N113": -1.51, "N140": -1.45}, "gap_eV": {"r²SCAN+rVV10": 3.76, "HSE06-D3(BJ)": 4.61}, "dipole_e_Å": 0.07}], "notes_on_the_results": {"doubts": ["Its saddle wasn't followed down to the reactants and the products."]}}, {"sort": "exchange of its NMe₂ with the face's O–H", "equation": "O–H* + Hf(NMe₂)₄ → O–Hf(NMe₂)₃* + HNMe₂"}, {"sort": "an attack at the S that anchors the inhibitor, with a ligand going to the face's Si", "equation": "[C₄H₉S]* + Hf(NMe₂)₄ → NMe₂* + [C₄H₉S]Hf(NMe₂)₃"}], "rates": {"celsius": [150, 250, 350], "gas_pressure_Pa": 10, "log10_collisions_with_a_site_per_second": [4.1, 4.1, 4.0], "the_whole_molecule": {"vibrations": "estimated", "entropy_of_adsorption_J_per_mol_K_at_250_C_and_1_bar": -285, "desorption": {"log10_prefactor_per_second_at_250_C": 22.8, "arrhenius_activation_energy_eV_at_250_C": {"r²SCAN+rVV10": 2.02, "rev-vdW-DF2": 1.69, "optB88-vdW": 2.06, "HSE06-D3(BJ)": 2.03, "ωB97M-V": 2.14}, "log10_rate_constant_per_second": {"rev-vdW-DF2": [2.6, 9.0], "optB88-vdW": [-1.8, 2.9, 6.1], "HSE06-D3(BJ)": [-1.5, 3.2, 6.3], "ωB97M-V": [-2.7, 2.2, 5.5]}}, "log10_share_of_sites_taken_if_it_did_not_react": {"r²SCAN+rVV10": [0.0, -0.1, -2.3], "rev-vdW-DF2": [0.0, -2.4, -5.0], "optB88-vdW": [0.0, 0.0, -2.0], "HSE06-D3(BJ)": [0.0, -0.1, -2.3], "ωB97M-V": [0.0, 0.0]}}, "reactions": [{"equation": "Hf(NMe₂)₄ → its products* (Si–O parted)", "note": "By r²SCAN+rVV10 at 150 °C its product mostly falls back, so its rate rests on the assumed further step, and would be higher if that is quicker.", "vibrations": "calculated and estimated", "over_its_transition_state_from_the_bound_molecule": {"log10_prefactor_per_second_at_250_C": 11.4, "log10_rate_constant_per_second": {"r²SCAN+rVV10": [-0.4, 1.8, 3.4], "rev-vdW-DF2": [-1.0, 3.0], "optB88-vdW": [-1.0, 3.0], "HSE06-D3(BJ)": [-1.8, 0.7, 2.4], "ωB97M-V": [0.3, 2.4, 3.9]}}, "log10_rate_per_site_per_second_if_it_were_the_only_reaction": {"r²SCAN+rVV10": [-4.0, -3.7, -5.8], "rev-vdW-DF2": [-5.3, -7.0, -9.3], "optB88-vdW": [-5.1, -4.6, -6.2], "HSE06-D3(BJ)": [-4.7, -4.3, -6.2], "ωB97M-V": [-2.5, -2.5, -3.9], "spread": [2.8, 4.5, 5.4]}}, {"equation": "O–H* + Hf(NMe₂)₄ → O–Hf(NMe₂)₃* + HNMe₂"}, {"equation": "[C₄H₉S]* + Hf(NMe₂)₄ → NMe₂* + [C₄H₉S]Hf(NMe₂)₃, where the inhibitor's group is in square brackets", "vibrations": "estimated", "over_its_transition_state_from_the_bound_molecule": {"log10_prefactor_per_second_at_250_C": 15.1, "log10_rate_constant_per_second": {"r²SCAN+rVV10": [-5.2, 1.3], "rev-vdW-DF2": [-2.9, 0.5, 2.9], "optB88-vdW": [-3.9, -0.3, 2.2], "HSE06-D3(BJ)": [-5.2, -1.3, 1.3], "ωB97M-V": [-6.6, -2.4, 0.4]}}, "log10_rate_per_site_per_second_if_it_were_the_only_reaction": {"r²SCAN+rVV10": [-5.2, -1.0], "rev-vdW-DF2": [-3.0, -1.9, -2.1], "optB88-vdW": [-3.9, -0.3, 0.2], "HSE06-D3(BJ)": [-5.2, -0.9], "ωB97M-V": [-6.6, -2.4, -1.0]}}]}}, "run_times": ["annealing of the layer with the learned potential PET-MAD and D3(BJ) (110 atoms): 317 s on 16 vCPUs (AMD EPYC).", "search for the precursor's poses on the layer with the learned potential PET-MAD and D3(BJ) (147 atoms): 761 s on 16 vCPUs (Intel Xeon).", "search for the precursor's reaction in the layer with the learned potential PET-MAD and D3(BJ), 3 runs (147 atoms): 2,587 to 3,528 s each on 16 vCPUs (AMD EPYC, Intel Xeon).", "r²SCAN+rVV10 relaxation of a molecule in the DFT code, with the learned potential PET-MAD choosing the steps, 2 runs (37 to 42 atoms): 64 to 101 s each on 16 vCPUs (AMD EPYC).", "r²SCAN+rVV10 single point of a molecule in the DFT code, with a search for lower electronic states, 2 runs (37 to 42 atoms): 54 to 220 s each on 16 vCPUs (AMD EPYC, Intel Xeon).", "r²SCAN+rVV10 relaxation, with the learned potential PET-MAD choosing the steps, 15 runs (105 to 147 atoms): 34 to 265 s each on 16 vCPUs (AMD EPYC, Intel Xeon).", "anneals by molecular dynamics, and relaxations with a learned potential, and not DFT, 5 runs (147 atoms): 105 to 166 s each on one shared H100.", "r²SCAN+rVV10 single point, with a search for lower electronic states, 10 runs (105 to 147 atoms): 48 to 509 s each on 16 vCPUs (AMD EPYC, Intel Xeon).", "r²SCAN+rVV10 search for a saddle in the DFT code, with the learned potential PET-MAD choosing the steps, 6 runs (147 atoms): 179 to 773 s each on 16 vCPUs (AMD EPYC, Intel Xeon).", "r²SCAN+rVV10 relaxation of a molecule in the DFT code, with the learned potential PET-MAD choosing the steps (10 atoms): 20 s on 8 vCPUs (AMD EPYC).", "r²SCAN+rVV10 single point of a molecule in the DFT code, with a search for lower electronic states (10 atoms): 21 s on 8 vCPUs (AMD EPYC).", "rev-vdW-DF2 single point, with a search for lower electronic states (110 atoms): 109 s on 16 vCPUs (Intel Xeon).", "optB88-vdW single point, with a search for lower electronic states (110 atoms): 82 s on 16 vCPUs (AMD EPYC).", "HSE06-D3(BJ) single point, with a search for lower electronic states (110 atoms): 245 s on 16 vCPUs (AMD EPYC).", "ωB97M-V single point, with a search for lower electronic states (110 atoms): 597 s on 16 vCPUs (AMD EPYC).", "rev-vdW-DF2 single point of a molecule in the DFT code, with a search for lower electronic states, 2 runs (37 to 42 atoms): 31 s each on 16 vCPUs (AMD EPYC).", "optB88-vdW single point of a molecule in the DFT code, with a search for lower electronic states, 2 runs (37 to 42 atoms): 23 to 88 s each on 16 vCPUs (AMD EPYC, Intel Xeon).", "HSE06-D3(BJ) single point of a molecule in the DFT code, with a search for lower electronic states (37 atoms): 22 s on one H200.", "ωB97M-V single point of a molecule in the DFT code, with a search for lower electronic states (37 atoms): 55 s on one H200.", "rev-vdW-DF2 single point of a molecule in the DFT code, with a search for lower electronic states (10 atoms): 14 s on 8 vCPUs (AMD EPYC).", "optB88-vdW single point of a molecule in the DFT code, with a search for lower electronic states (10 atoms): 15 s on 8 vCPUs (AMD EPYC).", "HSE06-D3(BJ) single point of a molecule in the DFT code, with a search for lower electronic states (10 atoms): 18 s on 8 vCPUs (AMD EPYC).", "ωB97M-V single point of a molecule in the DFT code, with a search for lower electronic states (10 atoms): 42 s on 8 vCPUs (AMD EPYC).", "HSE06-D3(BJ) single point of a molecule in the DFT code, with a search for lower electronic states (42 atoms): 308 s on 16 vCPUs (Intel Xeon).", "ωB97M-V single point of a molecule in the DFT code, with a search for lower electronic states (42 atoms): 487 s on 16 vCPUs (Intel Xeon).", "rev-vdW-DF2 single points on 9 structures in the DFT code, with a search for lower electronic states (147 atoms): 618 s on 16 vCPUs (AMD EPYC).", "optB88-vdW single points on 9 structures in the DFT code, with a search for lower electronic states (147 atoms): 618 s on 16 vCPUs (AMD EPYC).", "HSE06-D3(BJ) single points on 9 structures in the DFT code, with a search for lower electronic states (147 atoms): 2,805 s on 16 vCPUs (Intel Xeon).", "a run of the DFT code that needed more memory (147 atoms): 939 s on 16 vCPUs (AMD EPYC).", "ωB97M-V single points on 9 structures in the DFT code, with a search for lower electronic states (147 atoms): 5,496 s on 32 vCPUs (AMD EPYC).", "r²SCAN+rVV10 force constants by finite differences in the DFT code, 6 runs (37 to 147 atoms): 295 to 1,843 s each on 16 vCPUs (AMD EPYC)."]}